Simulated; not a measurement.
{"formula": "Li3AgAt4", "space_group": "I-42m", "property": "refractive index and optical absorption", "method": {"name": "r²SCAN+rVV10 by independent particles, moved to HSE06's gap, without excitons, local fields, phonons or spin–orbit coupling", "program": "dft", "known_error": "In our tests on 54 crystals with direct gaps over 1.2 eV, it missed the refractive index measured below the gap by 3% on average, while Abbe numbers were about a quarter too high, and absorption near the edge was often only half the measured."}, "notes": ["The onsets rest on HSE06's gap, which is too narrow in such halides, and leave out excitons, which lower a real edge and so take back part of that error. In our tests on five, that gap lay from 1.5 eV under the measured edge of absorption to 0.3 above it.", "The remaining notes are on the crystal's structure and ground state.", "Nearly all the compounds of At from which the hull is built are copies of like elements' compounds, so a missing competing phase is likelier than usual.", "Spin–orbit coupling, left out unless a result names it, is strong in At. In our r²SCAN tests it raised four astatides' formation energies by 0.2 eV per At atom, lowered KAtF₄'s by as much, and narrowed the astatides' gaps by up to 0.9 eV.", "The gap in r²SCAN+rVV10 is typically 20 to 30% too narrow, by our tests.", "With spin–orbit coupling a gap in r²SCAN+rVV10 is usually too narrow, so it needn't be nearer the real one than the gap without."], "caution": "Some of these results are doubtful; see the notes after them.", "values": {"refractive_index_at_long_wavelengths": 2.01, "electronic_permittivity": 4.05, "refractive_index_at_589_nm": 2.1, "refractive_index_at_589_nm_by_polarisation": {"across c": 2.1, "along c": 2.09}, "birefringence_at_long_wavelengths": 0.003, "birefringence_at_589_nm": 0.005, "abbe_number": 16, "onset_of_direct_absorption_at_1_per_μm_eV": 3.3, "onset_above_band_gap_eV": 0.02, "onset_of_direct_absorption_at_10_per_μm_eV": 4.2, "direct_absorption_at_589_nm_per_μm": 0, "efficiency_of_an_ideal_solar_cell_0.5_μm_thick_by_direct_absorption_percent": 2.2}, "structure": {"cell": {"a": 6.592, "c": 13.171}, "sites": [["Li", "2a", 0, 0, 0], ["Li", "4d", 0, 0.5, 0.25], ["Ag", "2b", 0, 0, 0.5], ["At", "8i", 0.2444, 0.2444, 0.1275]], "relaxed_in": "r²SCAN+rVV10", "starting_structure": "a guess, made by putting other elements into another crystal's structure, with its cell estimated from like compounds, by learned potentials and a fit to DFT's volumes"}, "ground_state": {"method": "r²SCAN+rVV10", "program": "dft", "energy_above_hull_meV_per_atom": 26, "magnetic_order": "none"}, "notes_on_the_results": {"notes": ["Every transition is moved up by 0.50 eV, which makes the least direct gap 3.28 eV, as in HSE06. That is also its band gap.", "The transition across r²SCAN+rVV10's least direct gap, at Γ, is allowed: its Kane energy 2|p|²/m is 8.59 eV, as a mean over polarisations (8.7 across c and 8.3 along c). That is summed over the 3 transitions within about 0.03 eV of the lowest.", "The polarisations' onsets lie close together: their spread, from where one reaches 1 per μm to where all do, is 0.02 eV.", "Up to 10 eV, the mean ε₂, smoothed by 0.1 eV, has peaks of 4.4 at 4.8 eV, 7.1 at 6.6 eV and 8.2 at 8.0 eV.", "Spin–orbit coupling, which is left out, narrows the least direct gap by 0.91 eV, and may move the onsets by as much. The Abbe number would be lower, with the edge so near to blue light. A solar cell's efficiency could be far from this one."]}, "run_times": {"this_property": ["HSE06 single point with band energies (8 atoms, 32 k-points, bands at 3 k-points): 62 s on 16 vCPUs (Intel Xeon).", "r²SCAN+rVV10 single point with independent-particle optics, 2 runs (8 atoms, 75 k-points): 46 s (1 k-point for the optics, 20 empty bands) and 3.4 min (49 empty bands, k·p interpolation between the k-points) on 4 vCPUs (Intel Xeon).", "Together these used 33 vCPU-minutes."]}}